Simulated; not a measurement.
{"formula": "La3Rh4Ge4", "space_group": "I-43m", "property": "relaxed structure and formation energy", "method": {"name": "r²SCAN", "program": "dft", "known_error": "On alloys and other crystals with few anions or none in our tests, it missed measured formation enthalpies by 0.05 eV per atom and volumes by 1.5% on average. Its competing phases and elements may have used any of our builds. Put on one zero, their energies agreed within 0.13 meV per atom in nine of ten, but about one magnetic run in fifty ended in another state."}, "notes": ["A learned potential took the relaxation's first steps, and DFT finished it. No distortion of lower symmetry was looked for, except any that an order of spins or orbitals brings, so the crystal may be unstable against one.", "The hull is built from a list of measured and predicted phases of these elements, in the same method. Most of those were relaxed by a learned potential and then loosely by DFT, which in a few left the potential's cell as it was.", "In our tests the cohesive energies of 22 transition metals missed by 0.4 eV per atom on average, and a compound carries its elements' errors in proportion.", "The states at the Fermi level are averaged over about 0.1 eV.", "The formation energy is relative to double hcp La, fcc Rh and diamond Ge."], "caution": "Some of these results are doubtful; see the notes after them.", "values": {"formation_energy_eV_per_atom": -0.892, "energy_above_hull_meV_per_atom": 101, "cohesive_energy_eV_per_atom": 5.35, "band_gap_eV": 0.0, "states_at_fermi_level_per_eV_per_atom": 0.77, "unenhanced_sommerfeld_coefficient_mJ_per_K2_per_mol_of_atoms": 1.8, "density_g_per_cm3": 8.2, "volume_Å3_per_atom": 20.59, "magnetic_order": "ferromagnetic", "kind_of_order_is_decided_in_this_method": false, "net_moment_μB_per_formula_unit": 0.95, "dimensions_of_bonding": 3, "is_polar": false, "nearest_neighbours_Å": {"Rh–Ge": 2.38, "La–Ge": 3.15}, "neighbours": {"La": "8 Ge (4 at 3.15 and 4 at 3.68 Å), 4 Rh at 3.17 Å and 4 La at 3.84 Å", "Rh": "4 Ge (1 at 2.38 and 3 at 2.54 Å), 3 Rh at 2.89 Å and 3 La at 3.17 Å", "Ge": "4 Rh (1 at 2.38 and 3 at 2.54 Å) and 6 La (3 at 3.15 and 3 at 3.68 Å)"}, "lowest_mixture_of_other_formulas": [{"formula": "LaRhGe", "space_group": "P2_1/c", "share_of_atoms": 0.545, "formation_energy_eV_per_atom": -0.985, "structure_is_from": "Alexandria"}, {"formula": "LaRh2Ge2", "space_group": "I4/mmm", "share_of_atoms": 0.455, "formation_energy_eV_per_atom": -0.967, "structure_is_from": "the Materials Project"}], "energy_above_that_mixture_meV_per_atom": 85}, "measured": ["Measured on La3Rh4Ge4 (U3Ni4Si4 type, Immm): density 8.32 g/cm³."], "structure": {"cell": {"a": 7.68}, "sites": [["La", "6b", 0, 0.5, 0.5], ["Rh", "8c", 0.133, 0.133, 0.133], ["Ge", "8c", 0.3116, 0.3116, 0.3116]], "relaxed_in": "r²SCAN", "before_relaxation": {"source": "a guess, made by putting other elements into a known structure and scaling its cell", "space_group": "I-43m", "cell": {"a": 7.744}, "sites": [["La", "6b", 0, 0.5, 0.5], ["Rh", "8c", 0.1249, 0.1249, 0.1249], ["Ge", "8c", 0.3077, 0.3077, 0.3077]]}}, "notes_on_the_results": {"notes": ["The crystal lies 101 meV per atom above another structure of this formula, one from the Materials Project in space group Immm. That structure has a formation energy of −0.993 eV per atom and 20.5 Å³ per atom, and is listed with 11 atoms in its primitive cell. On its own mesh of k-points, that structure's gap is zero in r²SCAN. The Materials Project or the COD lists a sample in that space group.", "The magnetic order is undecided, since the lowest states are too close to rank with confidence. DFT often gives a metal weak moments that the real one lacks, so this one's may not be real."]}, "run_times": {"relaxation_and_ground_state": ["The learned potential PET-MAD, first guess at the structure, which DFT may not use (11 atoms): 14 s on 4 vCPUs (AMD EPYC).", "r²SCAN single point, 7 runs (11 atoms): from 19 s (6×6×6 k-mesh, light settings) to 97 s (8×8×8 k-mesh, spin-polarised) on 4 vCPUs (Intel Xeon), summing to 4.6 min.", "r²SCAN single point, 5 runs (spin-polarised, light settings): from 9 s to 82 s (both of those: 22 atoms, 108 k-points) on 16 vCPUs, summing to 2.4 min.", "r²SCAN relaxation (11 atoms, 6×6×6 k-mesh, spin-polarised, 4 steps): 9 s on 16 vCPUs (AMD EPYC).", "r²SCAN relaxation (11 atoms, 6×6×6 k-mesh, 4 steps): 29 s on 4 vCPUs (Intel Xeon).", "r²SCAN single point with band energies (11 atoms, 8×8×8 k-mesh, bands at 50 k-points, spin-polarised): 17 s on 16 vCPUs (AMD EPYC).", "Together these used 67 vCPU-minutes."]}}